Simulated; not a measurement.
{"formula": "Ca2MnO3", "space_group": "P-3m1", "property": "band gap and magnetic moments under pressure", "method": {"name": "r²SCAN+U (U = 1.7 eV on Mn), from cells of slightly less and more volume with the shape and atoms relaxed, at 0 K", "program": "dft", "known_error": "In our tests of r²SCAN on nine mostly stiff crystals without moments, the gap's dE/d ln V was on average 1.0 eV from the measured one and its dE/dP 7 meV per GPa, though a soft crystal's error per GPa can be many times that, and those tests say nothing of a magnet's slopes."}, "notes": ["The remaining notes are on the crystal's structure and ground state.", "In our tests on oxides of divalent Mn or Ni, the gap in r²SCAN with a U was mostly too narrow, by up to 1.8 eV.", "r²SCAN+U can choose the wrong magnetic order, or give one to a crystal that really has none."], "caution": "Some of these results are doubtful; see the notes after them.", "structure": {"cell": {"a": 3.316, "c": 8.039}, "sites": [["Ca", "2d", "1/3", "2/3", 0.3256], ["Mn", "1a", 0, 0, 0], ["O", "1b", 0, 0, 0.5], ["O", "2d", "1/3", "2/3", 0.8456]], "relaxed_in": "r²SCAN+U (U = 1.7 eV on Mn)", "starting_structure": "a calculated one from the Open Quantum Materials Database"}, "values": {"gap_slope_with_pressure_meV_per_GPa": null, "gap_slope_with_log_volume_eV": null, "least_direct_gap_slope_with_log_volume_eV": null, "log_moment_slope_with_log_volume": 0.08, "hydrostatic_bulk_modulus_GPa": 129}, "ground_state": {"method": "r²SCAN+U", "program": "dft", "energy_above_hull_meV_per_atom": 20, "band_gap_eV": 3.39, "magnetic_order": "antiferromagnetic"}, "notes_on_the_results": {"notes": ["With 2% less and more volume (steps of 0.02 in ln V), and the shape and atoms relaxed, in the same magnetic order, the pressure changes by +2.70 and −2.48 GPa, which is a bulk modulus of 129 GPa. Each 1% of volume changes a by 0.33% and c by 0.34%.", "The r²SCAN+U gap changes by −79 meV when squeezed and by +3 meV when stretched. Those make no single slope. The squeezed side alone gives a dE/d ln V of 3.93 eV and the stretched side 0.17, and neither counts as a result.", "The least direct gap changes by −81 meV when squeezed and by +47 meV when stretched. Those make no single slope. The squeezed side alone gives a dE/d ln V of 4.05 eV and the stretched side 2.36, and neither counts as a result.", "The integral of the spin density's size, which is 0.81 μB per atom, changes by −0.16% when squeezed and by +0.16% when stretched, so d ln m/d ln V is 0.08.", "The remaining notes are on the crystal's structure and ground state.", "In its magnetic order, a distortion shifts atoms by up to 0.02 Å, which is averaged out in the structure that is given."]}, "run_times": {"this_property": ["r²SCAN+U relaxation in a fixed cell, 7 runs (24 atoms, 140 k-points, spin-polarised): from 29 s (1 step) to 48 s (4 steps) on 16 vCPUs (AMD EPYC), summing to 4.4 min.", "r²SCAN+U single point with band energies, 3 runs (24 atoms, 140 k-points, spin-polarised): from 28 s (bands at 51 k-points) to 39 s (bands at 57 k-points) on 16 vCPUs (AMD EPYC), summing to 97 s.", "Together these used 96 vCPU-minutes."]}}